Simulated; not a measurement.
{"formula": "Mo2RhPd", "space_group": "P4/mmm", "property": "orbital make-up of the electronic states", "method": {"name": "r²SCAN, with Löwdin's projections of the states", "program": "our DFT code", "known_error": "In our tests on 61 crystals, our DFT code and VASP agreed within 0.05 eV on a centre and 1 point on a share nine times in ten, but another choice of orbitals often changes a share by 10 to 60% of itself, and typically moves a centre by 0.1 eV, or by 0.3 for an early metal's d and 0.7 for a metal's p."}, "notes": ["Our DFT code projects the states on free atoms' orbitals, made orthogonal by Löwdin's method, and our own script averages over energy, so counts and shares are approximate.", "A shell's centre is the mean energy of the middle 80% of its filled states, over all its element's atoms, and its marks are the means around their 10% and 90% points. Its count includes its share of the bonds, so a formally empty shell has one too.", "Energies are from the Fermi level, and states are counted down to −12 eV, or −17 for Mo 4d. A shell may have gaps between its marks, so its centre is a mean and needn't be a level. Weight in a distant band can pull a mark far out, and the centre too.", "Densities of states are of both spins, and are converged to about 5%, except beside narrow peaks and in dips. Those at the Fermi level are averaged over about 0.1 eV, so beside a steep edge they take in its tail.", "The rest of the states lies in shells that aren't named, such as most elements' outer s, or in no orbital, as between the atoms. Most metals' empty p shells aren't projected on, so their neighbours' counts and shares take in part of that weight."], "structure": {"cell": {"a": 2.706, "c": 8.051}, "sites": [["Mo", "2g", 0, 0, 0.243], ["Rh", "1c", 0.5, 0.5, 0], ["Pd", "1d", 0.5, 0.5, 0.5]], "relaxed_in": "r²SCAN", "starting_structure": "a calculated one from the Alexandria database"}, "values": {"filled_shells": {"Mo 4d": {"electrons_per_atom": 5.1, "centre_eV": -2.82, "lower_mark_eV": -5.4, "upper_mark_eV": -0.7}, "Rh 4d": {"electrons_per_atom": 8.1, "centre_eV": -3.43, "lower_mark_eV": -5.4, "upper_mark_eV": -1.2}, "Pd 4d": {"electrons_per_atom": 9.1, "centre_eV": -3.9, "lower_mark_eV": -5.6, "upper_mark_eV": -1.8}}, "states_at_the_fermi_level_per_eV_per_atom": 0.74, "mean_states_per_eV_per_atom_in_ranges_from_the_fermi_level": {"−1.5 to 0 eV": 0.8, "−0.3 to 0 eV": 0.63, "0 to 0.3 eV": 0.81, "0 to 1.5 eV": 0.91}, "shares_at_the_fermi_level_percent": {"Mo 4d": 62, "Rh 4d": 18, "Pd 4d": 11, "the rest": 10}, "states_at_the_fermi_level_per_eV_per_atom_of_its_element": {"Mo 4d": 0.91, "Rh 4d": 0.52, "Pd 4d": 0.32}}, "ground_state": {"method": "r²SCAN", "program": "our DFT code", "energy_above_hull_meV_per_atom": 61, "magnetic_order": "none"}, "repeats": [{"of": "the analysis of the shells", "report": ["Our own script projected VASP's r²SCAN states of our DFT code's structure on free atoms' orbitals, made orthogonal by Löwdin's method, so counts and shares are approximate.", "Filled states per atom, of the shells that this analysis covers, with their centre, and in brackets their mean energies around the 10% and the 90% mark: Mo 4d, 5.2 electrons at −2.83 eV (−5.42 to −0.66); Rh 4d, 8.1 electrons at −3.42 eV (−5.37 to −1.25); Pd 4d, 9.1 electrons at −3.90 eV (−5.57 to −1.83).", "Energies are from the Fermi level, and states are counted down to −12 eV, or −17 for Mo 4d. A shell may have gaps between its marks, and a little weight in a distant band can pull either one far out."]}, {"of": "the analysis of the Fermi level", "report": ["Our own script projected VASP's r²SCAN states of our DFT code's structure on free atoms' orbitals, made orthogonal by Löwdin's method, so counts and shares are approximate.", "States at the Fermi level, per eV and per atom of each element: Mo 4d 0.892, Rh 4d 0.508 and Pd 4d 0.312. So the states there are 62% Mo 4d, 18% Rh 4d, 11% Pd 4d and 10% in other orbitals.", "All the states, of both spins, per eV and atom: 0.723 at the Fermi level. Below it they average 0.629 over 0.3 eV and 0.799 over 1.5 eV, and above it 0.815 and 0.913.", "Within 1.5 eV of the Fermi level, and averaged over about 0.1 eV, that density is highest (1.13) at +1.05 eV. It is lowest (0.49) at −0.30 eV."]}], "notes_on_the_results": {"notes": ["Within 1.5 eV of the Fermi level the density of states, per eV and atom and averaged over about 0.1 eV, is highest (1.13) at +1.05 eV. Within 1.5 eV of the Fermi level it is lowest (0.49) at −0.30 eV."]}, "run_times": {"this_property": ["Our DFT code, r²SCAN single point with density of states (4 atoms, 845 k-points, 4,608-point k-mesh for the density of states): 23 s on 4 vCPUs (AMD EPYC)."]}}